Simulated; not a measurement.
{"formula": "GaAl3O6", "space_group": "R-3", "property": "pair of antisites", "of": {"defect": "Al and Ga on each other's sites", "charge": 0}, "method": {"name": "r²SCAN supercell, relaxed in a fixed cell", "program": "dft", "known_error": "It wasn't checked against measurement; in seven tests a larger cell changed it by up to 0.34 eV, and may change it by more where the two atoms aren't neighbours or leave their sites."}, "notes": ["Two nearby atoms of unlike elements, from among Al and Ga, were exchanged in a supercell of 140 atoms that repeats every 11.4 Å, and all atoms were relaxed in the fixed cell.", "Only the neutral defect was calculated, though in a crystal with a gap a charged one may cost less.", "An element's sites are numbered in the order in which the structure lists them.", "The remaining notes are on the crystal's structure and ground state.", "The gap in r²SCAN is typically 20 to 30% too narrow, by our tests."], "caution": "Some of these results are doubtful; see the notes after them.", "structure": {"cell": {"a": 4.816, "c": 26.233}, "sites": [["Ga", "6c", 0, 0, 0.0722], ["Al", "6c", 0, 0, 0.1751], ["Al", "6c", 0, 0, 0.3246], ["Al", "6c", 0, 0, 0.4272], ["O", "18f", 0.0011, 0.3114, 0.1259], ["O", "18f", 0.0115, 0.7051, 0.3746]], "relaxed_in": "r²SCAN", "starting_structure": "an ordered model of a disordered alloy, made by putting other elements into a structure from the Materials Project or the Crystallography Open Database and relaxing it with the learned potential PET-OMat"}, "values": {"energy_to_exchange_two_nearby_atoms_eV": -0.04}, "ground_state": {"method": "r²SCAN", "program": "dft", "energy_above_hull_meV_per_atom": 13, "magnetic_order": "none"}, "notes_on_the_results": {"notes": ["The cheapest pair is Al3–Ga (2.84 Å), whose exchange takes −0.04 eV. Since that is below zero, the crystal is lower with some atoms exchanged than in this order.", "The mean distance to the atoms that were nearest to each site goes from 1.93 to 1.99 Å with Ga on Al3's site (6 O, which end at 1.90 to 2.08 Å) and from 1.98 to 1.93 Å with Al on Ga's site (6 O).", "The crystal's gap in r²SCAN is 5.83 eV, and the swap leaves no level deep in it, and no free electrons or holes.", "A learned potential (PET-OMat) gave DFT its first guesses, and found no other low minimum by pushing the atoms around this pair, leaving aside any in which it goes back. Also relaxed: Al1–Ga (2.70 Å), 0.06 eV higher; Al2–Ga (3.24 Å), 0.13 eV higher; Al2–Ga (3.50 Å), 0.15 eV higher."]}, "run_times": {"this_property": ["The learned potential PET-OMat, relaxations of a supercell with an antisite pair (140 atoms, 4 defect positions): 88 s on 16 vCPUs (AMD EPYC).", "r²SCAN relaxation in a fixed cell, 5 runs (140 atoms, 9 k-points): from 37 s (5 steps) to 59 s (4 steps) on 16 vCPUs (AMD EPYC), summing to 4.0 min.", "r²SCAN single point, 11 runs (140 atoms): from 33 s (16 k-points) to 89 s (9 k-points, spin-polarised) on 16 vCPUs (AMD EPYC), summing to 13 min.", "r²SCAN single point, 2 runs (20 atoms): 6 s (63 k-points) and 8 s (112 k-points) on 4 vCPUs (AMD EPYC).", "Together these used 4.9 vCPU-hours.", "Its runs, timed or not, include those on the perfect crystal."]}}